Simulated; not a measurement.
{"material": "I4₁md NbAs(001) on Im-3m Nb(110)", "family": "joints between two conductors", "design": {"substrate": "Nb", "film": "NbAs", "fit": 1}, "method": "One abrupt interface between two stoichiometric slabs in vacuum, at 0 K, with the film strained to the substrate. Indices are on the axes of each space group's standard setting. Each crystal was relaxed beforehand in r²SCAN+rVV10 in VASP. The learned potential PET-MAD ranked its faces and endings, and with D3 chose the arrangement, and but for magnetic metals and some other magnets set the film's thinning and inner displacements and each slab's far face, which DFT holds as they are. On earlier builds of our DFT code (PAW, 480 eV, dipole correction), r²SCAN+rVV10 first relaxed up to 6 Å on each side of the interface, and the same atoms of each slab alone, for up to three pairs of endings. The reported pair is the one that then had the highest work of separation less the cost of its two cuts, which is the potential's less what the bare slabs gain in DFT. The (001) of NbAs is cut with its metal outermost. Wherever its bare slab's outer plane isn't yet wholly of As, the method starts that slab again with its outer bilayer slid and turned over, so that each Nb lies over an atom of As in the next bilayer, and each As over one of Nb. The film is then joined to the substrate again. PET-MAD, with D3, tries 48 placings of the two relaxed slabs as rigid bodies, and r²SCAN+rVV10 relaxes the best. That cell ends 0.62 J/m² below the first, so it's reported, and its positions from the learned potential are that placing's. In the reported joined cell, NbAs's outer plane is wholly of As. The other bare slab is the search's own, and may not be its lowest.", "check_against_measurements": {"summary": "The works were compared with published values for 30 pairs. The 6 pairs of solid elements, whose values rest on estimated surface energies, were 0.27 J/m² off (root mean square), but the 24 of a metal on a carbide, nitride or boride, mostly measured as liquid drops and then raised by 28% (the median by which the solid metals' calculated surface energies exceed their liquids' measured surface tensions), were 1.3 J/m² too high on average, and their differences hardly beat predicting none (1.15 against 1.26 J/m²). The work functions of 41 faces, nearly all of elements, were 0.31 eV off, and 0.11 eV too low on average. Works between other compounds, and the distance, are unchecked. About a fifth of the library was added after this comparison: most of its magnets, ordered alloys and semimetals, every crystal of over 24 atoms, and those with Pr, Nd or a noble gas.", "properties": {"work of separation": {"bar": "missed, with an error in a change of 1.18 J/m², against a bar of 0.45 and 1.44 for predicting no change", "least_change_taken_as_resolved": "1.45 J/m²"}, "contact potential": {"bar": "missed, with an error in a change of 0.41 eV, against a bar of 0.30 and 0.82 for predicting no change", "least_change_taken_as_resolved": "0.45 eV"}}}, "warnings": ["Nothing tests how far the two crystals would react in time, or whether this interface could be grown. Other faces, endings or oxygen contents can give very different values."], "caution": "Some of these results are doubtful; see the notes after them.", "substrate": {"formula": "Nb", "space_group": "Im-3m", "lattice_lengths_A": [3.294, 3.294, 3.294], "face": "(110)", "cells_in_the_ending": 1, "outer_planes_before_relaxing": "Nb, Nb at 2.3 Å", "bare_work_function_eV": 4.7}, "film": {"formula": "NbAs", "space_group": "I4_1md", "lattice_lengths_A": [3.454, 3.454, 11.718], "face": "(001)", "cells_in_the_ending": 1, "outer_planes_before_relaxing": "Nb, As at 1.0 Å, Nb at 2.9 Å", "on_the_relaxed_bare_face": "each element's outermost atom lies at a depth of 0.0 Å for As and 1.1 Å for Nb", "note": "The lattice lengths are the unstrained crystal's, and the bare levels the strained film's.", "bare_work_function_eV": 4.45}, "fit": "4 cells of NbAs(001) on 6 of Nb(110), with [1-10] along [1-10], in 46.0 Å² and 62 atoms; the film is strained by +1.2% and −4.6% in the plane and +2.2% along its normal", "values": {"work_of_separation_J_per_m2": 3.36, "shortest_distance_across_A": 2.57, "contact_potential_eV": -0.25}, "standard_errors": {}, "definitions": {"work_of_separation_J_per_m2": "The energy to part the interface into two relaxed slabs, with the film still strained.", "shortest_distance_across_A": "The shortest distance between an atom of the substrate and one of the film.", "contact_potential_eV": "The film's work function less the substrate's, on the bare faces that join."}, "search": ["the learned potential PET-MAD, with D3's dispersion, relaxed 32 placings, and has a work of separation of 4.93 J/m² for the first joined cell, against its own bare slabs", "NbAs ends, before relaxing and in one cell of its face, in Nb, As at 1.0 Å, Nb at 2.9 Å"], "other_endings": [], "bonding": "shortest distance across 2.57 Å (As–Nb, the film's atom first); contacts within 1.17 times their covalent radii and 0.7 Å of both atoms' shortest: As–Nb 21.7 per nm² at 2.57–2.78 Å", "structure": {"cell_A": [[-3.804, 2.69, 0.0], [-5.706, -8.069, 0.0], [0.0, 0.0, 34.56]], "symbols": "Nb Nb Nb Nb Nb Nb Nb Nb Nb Nb Nb Nb Nb Nb Nb Nb Nb Nb Nb Nb Nb Nb Nb Nb Nb Nb Nb Nb Nb Nb As Nb As Nb As Nb As Nb As Nb As Nb As Nb As Nb As Nb As Nb As Nb As Nb As Nb As Nb As Nb As Nb", "substrate_atoms": 30, "positions_from_the_learned_potential_A": [[-6.66, -5.38, 6.75], [-5.71, -4.04, 8.98], [-6.66, -5.38, 11.33], [-5.71, -4.03, 13.64], [-6.66, -5.38, 15.86], [-7.61, -2.69, 6.75], [-2.86, -4.04, 8.98], [-3.8, -5.38, 11.33], [-6.66, -1.34, 13.64], [-7.61, -2.69, 15.86], [-4.76, -2.69, 6.75], [-3.81, -1.35, 8.98], [-4.75, -2.69, 11.33], [-3.8, -1.34, 13.64], [-4.75, -2.69, 15.86], [-5.71, -0.0, 6.75], [-0.95, -1.35, 8.98], [-5.71, 0.0, 11.33], [-4.75, 1.34, 13.64], [-5.71, 0.0, 15.86], [-2.86, -0.0, 6.75], [-1.9, 1.34, 8.98], [-2.85, 0.0, 11.33], [-1.9, 1.34, 13.64], [-2.85, 0.0, 15.86], [-3.81, 2.69, 6.75], [-4.76, -6.73, 8.98], [0.0, 0.0, 11.33], [-8.56, -4.03, 13.64], [-9.51, -5.38, 15.86], [-3.34, 1.34, 27.81], [-1.43, -0.01, 26.82], [-7.38, -6.4, 24.83], [-3.1, -0.34, 23.81], [-1.43, -0.01, 21.86], [-3.34, 1.34, 20.86], [-6.19, -2.7, 18.04], [-4.76, -0.68, 19.1], [-6.19, -2.7, 27.81], [-4.28, -4.04, 26.82], [-4.52, -2.36, 24.83], [-5.95, -4.38, 23.81], [-4.29, -4.04, 21.86], [-6.19, -2.7, 20.86], [-2.86, -2.02, 18.04], [-1.43, -0.01, 19.1], [-2.86, -2.03, 27.81], [-4.76, -0.68, 26.82], [-1.2, -1.69, 24.83], [-2.62, -3.7, 23.81], [-4.76, -0.68, 21.86], [-2.86, -2.02, 20.86], [-3.34, 1.34, 18.04], [-4.29, -4.04, 19.1], [-5.71, -6.06, 27.81], [-7.61, -4.71, 26.82], [-4.05, -5.72, 24.83], [-5.47, -7.74, 23.81], [-7.61, -4.71, 21.86], [-5.71, -6.06, 20.86], [-5.71, -6.06, 18.04], [-7.61, -4.71, 19.1]], "relaxed_positions_A": [[-6.66, -5.38, 6.75], [-5.71, -4.04, 8.98], [-6.66, -5.38, 11.33], [-5.73, -4.0, 13.6], [-6.8, -5.28, 15.82], [-7.61, -2.69, 6.75], [-2.86, -4.04, 8.98], [-3.8, -5.38, 11.33], [-6.63, -1.38, 13.6], [-7.72, -2.67, 16.02], [-4.76, -2.69, 6.75], [-3.81, -1.35, 8.98], [-4.75, -2.69, 11.33], [-3.73, -1.4, 13.59], [-4.65, -2.71, 16.02], [-5.71, -0.0, 6.75], [-0.95, -1.35, 8.98], [-5.71, 0.0, 11.33], [-4.72, 1.33, 13.6], [-5.56, -0.1, 15.82], [-2.86, -0.0, 6.75], [-1.9, 1.34, 8.98], [-2.85, 0.0, 11.33], [-1.94, 1.36, 13.6], [-2.81, -0.09, 16.0], [-3.81, 2.69, 6.75], [-4.76, -6.73, 8.98], [0.0, 0.0, 11.33], [-8.63, -3.98, 13.59], [-9.56, -5.29, 16.0], [-3.33, 1.34, 27.8], [-1.43, -0.01, 26.81], [-7.38, -6.39, 24.82], [-3.1, -0.34, 23.81], [-1.43, -0.01, 21.86], [-3.33, 1.34, 20.86], [-6.19, -2.7, 18.08], [-4.75, -0.68, 19.04], [-6.19, -2.7, 27.8], [-4.28, -4.04, 26.81], [-4.52, -2.36, 24.82], [-5.95, -4.38, 23.81], [-4.28, -4.04, 21.86], [-6.19, -2.69, 20.87], [-2.85, -2.02, 18.01], [-1.43, -0.01, 19.08], [-2.86, -2.02, 27.8], [-4.76, -0.68, 26.81], [-1.19, -1.69, 24.82], [-2.62, -3.7, 23.81], [-4.76, -0.68, 21.85], [-2.85, -2.03, 20.85], [-3.33, 1.34, 18.07], [-4.28, -4.04, 19.07], [-5.71, -6.06, 27.8], [-7.61, -4.71, 26.81], [-4.05, -5.72, 24.82], [-5.47, -7.74, 23.81], [-7.61, -4.71, 21.85], [-5.71, -6.05, 20.85], [-5.71, -6.06, 18.01], [-7.62, -4.71, 19.04]], "largest_force_eV_per_A": 0.04}, "notes_on_the_results": {"warnings": ["The joined cell has rearranged, moving an atom of Nb in NbAs by 2.1 Å, and another search could end elsewhere.", "Alone, the slab of NbAs has rearranged, moving an atom of Nb by 2.1 Å, much as in the joined cell. Its bare levels are that slab's, and the work is measured against it.", "The new slab is one more start, and not a search of the face's reconstructions, and the second joined cell is one more placing. A lower joined cell would have a higher work, and could have another line-up and dipole. The comparison with measurements had each search's own bare slabs and joined cell, so it doesn't test a work that is found this way."]}, "run_times": ["structure search with the learned potential PET-MAD and D3 (62 atoms): 112 s on 16 vCPUs (AMD EPYC).", "r²SCAN+rVV10 relaxation of a slab in our DFT code, 3 runs (30 to 62 atoms): 48 to 112 s each on 16 vCPUs (AMD EPYC, Intel Xeon).", "r²SCAN+rVV10 single point of a slab in our DFT code, 3 runs (30 to 62 atoms): 24 to 128 s each on 16 vCPUs (AMD EPYC).", "r²SCAN+rVV10 single point of a slab in our DFT code, 2 runs (62 atoms): 70 to 136 s each on 16 vCPUs (AMD EPYC).", "r²SCAN+rVV10 single point of a slab in our DFT code, 3 runs (30 to 32 atoms): 35 to 69 s each on 8 vCPUs (AMD EPYC, Intel Xeon).", "r²SCAN+rVV10 relaxation of a slab in our DFT code, 2 runs (32 to 62 atoms): 91 to 216 s each on 8 vCPUs (Intel Xeon).", "search of a film's placings with the learned potential PET-MAD and D3 (62 atoms): 41 s on 16 vCPUs (Intel Xeon)."]}